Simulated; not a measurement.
{"formula": "Mg4InGa3", "space_group": "P4/mmm", "property": "orbital make-up of the electronic states", "method": {"name": "r²SCAN, with Löwdin's projections of the states", "program": "our DFT code", "known_error": "In our tests on 61 crystals, our DFT code and VASP agreed within 0.05 eV on a centre and 1 point on a share nine times in ten, but another choice of orbitals often changes a share by 10 to 60% of itself, and typically moves a centre by 0.1 eV, or by 0.3 for an early metal's d and 0.7 for a metal's p."}, "notes": ["Our DFT code projects the states on free atoms' orbitals, made orthogonal by Löwdin's method, and our own script averages over energy, so counts and shares are approximate.", "A shell's centre is the mean energy of the middle 80% of its filled states, over all its element's atoms, and its marks are the means around their 10% and 90% points. Its count includes its share of the bonds, so a formally empty shell has one too.", "Energies are from the Fermi level, and states are counted down to −17 eV. A shell may have gaps between its marks, so its centre is a mean and needn't be a level. Weight in a distant band can pull a mark far out, and the centre too.", "Densities of states are of both spins, and are converged to about 5%, except beside narrow peaks and in dips. Those at the Fermi level are averaged over about 0.1 eV, so beside a steep edge they take in its tail.", "The rest of the states lies in shells that aren't named, such as most elements' outer s, or in no orbital, as between the atoms. Most metals' empty p shells aren't projected on, so their neighbours' counts and shares take in part of that weight.", "These states are calculated without spin–orbit coupling, which would split In 5p."], "caution": "The crystal's structure or ground state is in some doubt; see the notes after the results.", "values": {"filled_shells": {"In 5s": {"electrons_per_atom": 1.5, "centre_eV": -5.52, "lower_mark_eV": -8.5, "upper_mark_eV": -1.3}, "In 5p": {"electrons_per_atom": 2.8, "centre_eV": -3.12, "lower_mark_eV": -7.3, "upper_mark_eV": -0.6}, "Ga 4s": {"electrons_per_atom": 1.6, "centre_eV": -5.83, "lower_mark_eV": -8.7, "upper_mark_eV": -1.4}, "Ga 4p": {"electrons_per_atom": 2.7, "centre_eV": -3.02, "lower_mark_eV": -6.9, "upper_mark_eV": -0.7}}, "states_at_the_fermi_level_per_eV_per_atom": 0.29, "mean_states_per_eV_per_atom_in_ranges_from_the_fermi_level": {"−1.5 to 0 eV": 0.33, "−0.3 to 0 eV": 0.29, "0 to 0.3 eV": 0.28, "0 to 1.5 eV": 0.38}, "shares_at_the_fermi_level_percent": {"Ga 4p": 43, "In 5p": 15, "Ga 4s": 13, "In 5s": 4, "the rest": 25}, "states_at_the_fermi_level_per_eV_per_atom_of_its_element": {"In 5s": 0.083, "In 5p": 0.36, "Ga 4s": 0.1, "Ga 4p": 0.34}}, "structure": {"cell": {"a": 4.808, "c": 6.858}, "sites": [["Mg", "4i", 0, 0.5, 0.2623], ["In", "1a", 0, 0, 0], ["Ga", "1b", 0, 0, 0.5], ["Ga", "1c", 0.5, 0.5, 0], ["Ga", "1d", 0.5, 0.5, 0.5]], "relaxed_in": "r²SCAN", "starting_structure": "a calculated one from the Alexandria database"}, "ground_state": {"method": "r²SCAN", "program": "our DFT code", "energy_above_hull_meV_per_atom": 64, "magnetic_order": "none"}, "notes_on_the_results": {"notes": ["Within 1.5 eV of the Fermi level the density of states, per eV and atom and averaged over about 0.1 eV, is highest (0.44) at +1.40 eV. Within 1.5 eV of the Fermi level it is lowest (0.26) at +0.05 eV.", "The remaining notes are on the crystal's structure and ground state.", "Started from a learned potential's guess instead, DFT relaxes the crystal into another form, with space group P4/mmm and 19.57 Å³ per atom, which is 19 meV per atom lower, and which the energy above the hull doesn't count."]}, "run_times": {"this_property": ["Our DFT code, r²SCAN single point with density of states (8 atoms, 320 k-points, 1,960-point k-mesh for the density of states): 12 s on 16 vCPUs (AMD EPYC)."]}}